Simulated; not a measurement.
{"formula": "BaRh2P2", "space_group": "C2/c", "property": "orbital make-up of the electronic states", "method": {"name": "r²SCAN, with Löwdin's projections of the states", "program": "our DFT code", "known_error": "In our tests on 61 crystals, our DFT code and VASP agreed within 0.05 eV on a centre and 1 point on a share nine times in ten, but another choice of orbitals often changes a share by 10 to 60% of itself, and typically moves a centre by 0.1 eV, or by 0.3 for an early metal's d and 0.7 for a metal's p."}, "notes": ["Our DFT code projects the states on free atoms' orbitals, made orthogonal by Löwdin's method, and our own script averages over energy, so counts and shares are approximate.", "A shell's centre is the mean energy of the middle 80% of its filled states, over all its element's atoms, and its marks are the means around their 10% and 90% points. Its count includes its share of the bonds, so a formally empty shell has one too.", "Energies are from the Fermi level, and states are counted down to −12 eV, or −17 for Ba 5p and P 3p. A shell may have gaps between its marks, so its centre is a mean and needn't be a level. Weight in a distant band can pull a mark far out, and the centre too.", "Densities of states are of both spins, and are converged to about 5%, except beside narrow peaks and in dips. Those at the Fermi level are averaged over about 0.1 eV, so beside a steep edge they take in its tail.", "The rest of the states lies in shells that aren't named, such as most elements' outer s, or in no orbital, as between the atoms. Most metals' empty p shells aren't projected on, so their neighbours' counts and shares take in part of that weight.", "The empty d shell of Ba is projected on for the shares, and not for the counts.", "The d shell of Ba is wide enough to take in part of the neighbours' states, so its weight at the Fermi level can be too high.", "These states are calculated without spin–orbit coupling, which would split Ba 5p."], "caution": "The crystal's structure or ground state is in some doubt; see the notes after the results.", "structure": {"cell": {"a": 10.551, "b": 6.786, "c": 7.5, "beta": 132.21}, "sites": [["Ba", "4e", 0, 0.1098, 0.25], ["Rh", "8f", 0.1169, 0.3948, 0.7146], ["P", "8f", 0.1798, 0.3524, 0.0817]], "relaxed_in": "r²SCAN", "starting_structure": "a calculated one from the Open Quantum Materials Database"}, "values": {"filled_shells": {"Ba 5p": {"electrons_per_atom": 6.0, "centre_eV": -13.6, "lower_mark_eV": -14.0, "upper_mark_eV": -12.3}, "Rh 4d": {"electrons_per_atom": 8.4, "centre_eV": -3.3, "lower_mark_eV": -5.8, "upper_mark_eV": -1.3}, "P 3p": {"electrons_per_atom": 3.7, "centre_eV": -4.33, "lower_mark_eV": -6.6, "upper_mark_eV": -1.1}}, "states_at_the_fermi_level_per_eV_per_atom": 0.35, "mean_states_per_eV_per_atom_in_ranges_from_the_fermi_level": {"−1.5 to 0 eV": 0.49, "−0.3 to 0 eV": 0.45, "0 to 0.3 eV": 0.34, "0 to 1.5 eV": 0.45}, "shares_at_the_fermi_level_percent": {"Rh 4d": 45, "P 3p": 27, "Ba 5d": 15, "the rest": 12}, "states_at_the_fermi_level_per_eV_per_atom_of_its_element": {"Ba 5d": 0.27, "Rh 4d": 0.4, "P 3p": 0.24}}, "ground_state": {"method": "r²SCAN", "program": "our DFT code", "energy_above_hull_meV_per_atom": 12, "magnetic_order": "none"}, "notes_on_the_results": {"notes": ["Within 1.5 eV of the Fermi level the density of states, per eV and atom and averaged over about 0.1 eV, is highest (0.69) at +1.00 eV. Within 1.5 eV of the Fermi level it is lowest (0.33) at +0.30 eV.", "The remaining notes are on the crystal's structure and ground state.", "The crystal lies 12 meV per atom above another structure of this formula, one from the Materials Project in space group I4/mmm."]}, "run_times": {"this_property": ["Our DFT code, r²SCAN single point with density of states, 2 runs (10 atoms, 7×7×7 k-mesh, 13×13×13 k-mesh for the density of states): 47 to 53 s each on 16 vCPUs (AMD EPYC).", "Of these, the runs added for the analysis of the shells (methods run: r²SCAN) used 14 vCPU-minutes.", "Of these, the runs added for the analysis of the Fermi level (methods run: r²SCAN) used 13 vCPU-minutes.", "A calculation may also rest on runs that weren't added for it."]}}